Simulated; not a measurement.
{"reaction": "Ga(acac) → Ga + acac", "what": "Loss of acac from (acetylacetonato)gallium as a radical, in the gas", "ligands": {"acac": "acetylacetonato"}, "about": "Each species is calculated as one uncharged molecule in vacuum, in its lowest form found, whatever its form in a real solid, liquid or vapour. Molecules are chosen to fill series, and some have never been made.", "series": ["Loss of acac from M(acac) as a radical, in the gas", "Loss of X from GaX as a radical, in the gas"], "method": {"program": "The DFT code, in Gaussian basis sets, with all electrons and scalar relativity (X2C).", "structures": "Shapes, conformers and spins were searched with the learned potential OrbMol-v2. The lowest few of each spin were then relaxed in PBE0-D3(BJ), which also gave the harmonic vibrations. That used x2c-TZVPPall on C and H, and the energies' basis on other atoms.", "energies": "Single points on those structures, each with a search for lower electronic states, in x2c-TZVPPall (quadruple zeta from K on) with added diffuse functions, and with no counterpoise correction. Open shells are unrestricted, and so is a singlet where that lowers it. Each species has the spin that is lowest in ωB97M-V, which is the main method. ωB97M(2) is a double hybrid.", "CCSD(T)": "On restricted Hartree–Fock orbitals, in x2c-TZVPPall, plus MP2's change on going to x2c-QZVPPall with added diffuse functions. Hf to Hg instead have cc-pwCVTZ-PP and cc-pwCVQZ-PP, with core potentials. The valence is correlated, with any shells just under it, and the rest is frozen. It isn't extrapolated to a complete basis.", "thermal_terms": "An ideal gas at 1 bar, of rigid rotors with PBE0-D3(BJ)'s unscaled harmonic vibrations. The entropy of modes under about 100 cm⁻¹ is damped by Grimme's formula. Only one conformer counts, so entropies and free energies of floppy molecules are rough. All the methods share these terms, and the spin–orbit shift.", "charges_and_bond_orders": "Intrinsic charges and spin populations come from the DFT code's own form of intrinsic atomic orbitals, and bond orders are Wiberg–Mayer indices in similar orbitals.", "spin_orbit_coupling": "Only degenerate radicals' first-order lowering is counted, from their PBE0 orbitals, or for a free atom from the DFT code's built-in PBE atom."}, "check_against_measurements": "This reaction counts as unchecked, as the check had too few cases like it. On 36 measured main-group bond enthalpies (nearly all to H, halogens or alkyls, and none of them to Ga or In), ωB97M-V is off by a mean of 10 kJ/mol (3.1%), and passes the marks that were set beforehand.", "check_of_the_search": "Of 139 random reactions that were searched again, with 2.5 times the effort and other random starts, 0 of 263 species and 2 of 32 saddles came out over 4 kJ/mol lower. The largest fall in a barrier was 41 kJ/mol (13%). The reaction enthalpies moved by a mean of 0.1 kJ/mol (0.04%). That leaves out 1 whose repeat hadn't ended.", "products_less_reactants": {"enthalpy_at_298_K_kJ_per_mol": {"ωB97M-V": 415.2, "PBE0-D3(BJ)": 411.3, "r²SCAN-D4": 418.6, "ωB97M(2)": 423.2, "CCSD(T)": 414.1}, "agreement": "The 5 values agree on its sign. They span 12 kJ/mol, or 3% of ωB97M-V's.", "its_parts_kJ_per_mol": {"ωB97M-V electronic energy": 427.7, "spin–orbit shift": -7.1, "PBE0-D3(BJ) zero-point energy": -8.6, "heating to 298 K": 3.2}, "PBE0-D3(BJ)_entropy_at_298_K_J_per_mol_K": 145, "ωB97M-V_Gibbs_energy_at_1_bar_kJ_per_mol": {"298 K": 372, "500 K": 342, "700 K": 312}, "D3(BJ)_dispersion's_part_of_PBE0's_value_kJ_per_mol": 7.4}, "the_broken_bond_in_PBE0-D3(BJ)": {"ligand": "acac", "binds": "by 2 of its 2 possible donor atoms", "distances_Å": {"Ga–O": [2.034, 2.034]}, "sum_of_those_bonds'_orders": 1.01, "ligand's_intrinsic_charge_e": -0.42, "ligand's_Bader_charge_e": -0.74, "electronic_energy_to_part_the_unrelaxed_fragments_kJ_per_mol": 482, "their_relaxation_afterwards_kJ_per_mol": {"the rest": 0, "the ligand": -59}}, "ceilings_on_the_rate": {"method": "A rough ceiling, as no path was searched: the equilibrium constant, times the rate at which the two products would rejoin if every collision of hard spheres 5 Å across did so, and at most kT/h. A barrier to rejoining, a change of spin or the need to line up makes the real rate lower, perhaps by powers of ten. It's the forward rate alone, in the high-pressure limit, so a small molecule at a reactor's pressure can be far slower, and a surface far faster. The rates aren't checked against measurements, and an error of 10 kJ/mol changes one 8-fold at 300 °C. The methods share their entropies, whose error can be tenfold too, and isn't in the spread.", "200 °C": {"log10_of_the_rate_per_s": {"ωB97M-V": -28.5, "PBE0-D3(BJ)": -28.0, "r²SCAN-D4": -28.8, "ωB97M(2)": -29.3, "CCSD(T)": -28.3}, "spread_across_methods_in_powers_of_ten": 1.3, "in_ωB97M-V": {"set_by": "the products' parting", "ΔH_kJ_per_mol": 417, "log10_of_the_prefactor_of_exp(−ΔH/RT)_per_s": 17.5}}, "300 °C": {"log10_of_the_rate_per_s": {"ωB97M-V": -20.5, "PBE0-D3(BJ)": -20.1, "r²SCAN-D4": -20.8, "ωB97M(2)": -21.2, "CCSD(T)": -20.4}, "spread_across_methods_in_powers_of_ten": 1.1, "in_ωB97M-V": {"set_by": "the products' parting", "ΔH_kJ_per_mol": 417, "log10_of_the_prefactor_of_exp(−ΔH/RT)_per_s": 17.6}}, "400 °C": {"log10_of_the_rate_per_s": {"ωB97M-V": -14.9, "PBE0-D3(BJ)": -14.5, "r²SCAN-D4": -15.1, "ωB97M(2)": -15.5, "CCSD(T)": -14.8}, "spread_across_methods_in_powers_of_ten": 0.9, "in_ωB97M-V": {"set_by": "the products' parting", "ΔH_kJ_per_mol": 418, "log10_of_the_prefactor_of_exp(−ΔH/RT)_per_s": 17.6}}}, "species": [{"species": "Ga(acac)", "name": "(acetylacetonato)gallium", "formula": "C5H7GaO2", "spin": "singlet", "spins_tried": ["singlet", "triplet"], "starts_relaxed": {"by the learned potential": 30, "by DFT, until clearly higher": 2}, "in_PBE0-D3(BJ)": {"bonds_to_the_centre": [{"ligand": "acac", "count": 1, "binds": "by 2 of its 2 possible donor atoms", "distances_Å": {"Ga–O": [2.034, 2.034]}, "sum_of_those_bonds'_orders": 1.01, "ligand's_intrinsic_charge_e": -0.42}], "angles_degrees": {"O–Ga–O": [86]}, "centre's_charge_e": {"intrinsic": 0.42, "Bader": 0.74}, "dipole_moment_D": 3.03, "highest_filled_level_eV": -6.5, "orbital_gap_eV": 5.07, "zero_point_energy_kJ_per_mol": 294.2, "entropy_at_298_K_J_per_mol_K": 397, "strongest_harmonic_infrared_bands_[cm⁻¹,km/mol]": [[1043, 62], [1428, 250], [1473, 80], [1582, 488], [1643, 591]], "atoms_Å": "Ga 0.000 0.000 0.000; C 2.039 1.082 -3.677; C 1.725 0.285 -2.448; O 0.777 0.731 -1.732; C 2.468 -0.864 -2.168; C 2.263 -1.679 -1.054; C 3.126 -2.888 -0.859; O 1.383 -1.483 -0.161; H 2.292 2.103 -3.384; H 2.857 0.657 -4.255; H 1.144 1.142 -4.301; H 3.251 -1.139 -2.858; H 2.491 -3.775 -0.818; H 3.631 -2.813 0.106; H 3.865 -3.007 -1.649"}}, {"species": "Ga", "name": "gallium atom", "formula": "Ga", "spin": "doublet", "⟨S²⟩_in_ωB97M-V": 0.753, "spins_tried": ["doublet", "quartet"], "in_PBE0-D3(BJ)": {"centre's_intrinsic_spin_population": 1.0, "dipole_moment_D": 0.0, "highest_filled_level_eV": -3.76, "orbital_gap_eV": 1.87, "zero_point_energy_kJ_per_mol": 0.0, "entropy_at_298_K_J_per_mol_K": 169, "atoms_Å": "Ga 0.000 0.000 0.000"}}, {"species": "acac", "name": "the neutral radical of the acetylacetonato ligand", "formula": "C5H7O2", "smiles": "CC(=O)C=C(C)[O]", "spin": "doublet", "⟨S²⟩_in_ωB97M-V": 0.77}], "run_times": ["search over shapes, conformers and spins, with the learned potential OrbMol-v2, 2 runs (14 to 15 atoms): 49 to 104 s each on 4 vCPUs (AMD EPYC).", "PBE0-D3(BJ) relaxations and vibrations, in the DFT code (15 atoms): 188 s on 8 vCPUs (AMD EPYC).", "single points in four functionals, with PBE0's charges and bond orders, in the DFT code (15 atoms): 105 s on 8 vCPUs (AMD EPYC).", "PBE0-D3(BJ) relaxations and vibrations, in the DFT code, 2 runs (1 to 14 atoms): 8 to 62 s each on 4 vCPUs (AMD EPYC).", "single points in four functionals, with PBE0's charges and bond orders, in the DFT code, 2 runs (1 to 14 atoms): 12 to 60 s each on 4 vCPUs (AMD EPYC).", "CCSD(T) in a triple-zeta basis, and MP2 in a quadruple-zeta one, in the DFT code, 2 runs (14 to 15 atoms): 189 to 330 s each on 16 vCPUs (AMD EPYC).", "CCSD(T) in a triple-zeta basis, and MP2 in a quadruple-zeta one, in the DFT code (1 atoms): 7 s on 4 vCPUs (AMD EPYC).", "PBE0-D3(BJ) single points of the two unrelaxed fragments, in the DFT code (14 atoms): 22 s on 4 vCPUs (AMD EPYC)."]}